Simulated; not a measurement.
{"formula": "ZnAsF5", "space_group": "C2/c", "property": "point defect", "of": {"defect": "S on F's site", "site": ["F", "8f", 0.2216, 0.4242, 0.4632]}, "method": {"name": "r²SCAN supercell at one k-point, searched from several starting structures in PBEsol, corrected for its size, and set against HSE06's band edges", "program": "VASP 6.6.1, with our DFT code for the band edges and the permittivity, and pydefect 0.10.1 for the correction", "known_error": "Twenty-four acceptors' levels were 0.26 eV from measured ones on average, and mostly too deep; formation energies were 0.5 eV off for Schottky and Frenkel pairs, nearly all in halides, and a like calculation of neutral oxygen vacancies was 0.8 eV off."}, "notes": ["Only the nearest neighbours are listed, so longer bonds may be left out.", "The remaining notes are on the crystal's structure and ground state.", "The gap of a halide in r²SCAN is typically 25 to 35% too narrow, by our tests."], "caution": "Some of these results are doubtful; see the notes after them.", "values": {"stable_charges": null, "transition_levels": null, "formation_energy_with_fermi_level_at_valence_band_top_eV": null, "formation_energy_with_fermi_level_in_mid_gap_eV": null}, "structure": {"cell": {"a": 7.144, "b": 7.391, "c": 7.218, "beta": 102.6}, "sites": [["Zn", "4a", 0, 0, 0], ["As", "4e", 0, 0.441, 0.25], ["F", "4e", 0, 0.9152, 0.25], ["F", "8f", 0.1027, 0.2704, 0.1307], ["F", "8f", 0.2216, 0.4242, 0.4632]], "relaxed_in": "r²SCAN", "starting_structure": "a calculated one from the Alexandria database"}, "ground_state": {"method": "r²SCAN", "program": "our DFT code", "energy_above_hull_meV_per_atom": 96, "magnetic_order": "none"}, "notes_on_the_results": {"notes": ["Charges from +3 to −1 were calculated, in a supercell of 70 atoms whose images lie 9.5 Å apart. There, at one mean-value k-point, away from Γ, VASP relaxed 16 defect structures with PBEsol, and then, with r²SCAN, the best at each charge that the defect held. A relaxation stops, often at its first step in the second functional, once it is predicted to gain under 4 meV more in the first or 8 meV in the second, and that gain is counted. One that runs out of steps may have up to 50 meV left. The size correction (after Kumagai and Oba) uses a static permittivity of 8 to 22 by axis. Of three sites it is on the one that is lowest at a charge of −1, by 0.20 and 0.62 eV in PBEsol. Its other charges were started only there, and on another site its levels may differ.", "The band edges are HSE06's, by our DFT code, 6.5 eV apart. Aligned by the mean electrostatic potential, HSE06's valence-band top lies 0.81 eV below r²SCAN's, and its conduction-band bottom 0.47 eV above r²SCAN's, whose gap is 5.25 eV with the supercell's settings. Unless it is said below, a deep level stays put while those edges move, so its depth changes by that edge's shift.", "The defect's levels aren't settled, since at a charge of +3 and +2 the whole cell rearranged. Started from the same rearrangement, the perfect supercell gains nothing that matters in PBEsol, so the rearrangement is the defect's own, and reaches too far for this cell.", "The study goes on without counting those runs of the defect, so none of the numbers below is settled. That leaves no calculated state at a charge of +3 and +2, though one there may be stable. It may lie far lower, so any formation energy below may be far too high, and any charge beyond those that were calculated is a guess. As the Fermi level rises through the gap, the defect's charge goes from +1 to −1. (+1/−1) lies 2.56 eV above the valence-band top and 3.97 eV below the conduction-band bottom. It takes more than one electron at once (negative U), and there the charge 0 lies 0.11 eV higher. A missing state could only deepen the acceptor level.", "At a charge of −1, it has 2 As at 2.24 to 2.66 Å and 1 Zn at 2.36 Å, where F had 1 As at 1.96 Å and 1 Zn at 2.03 Å, and lies 0.7 Å off the site, and 2 F atoms have moved 0.6 to 0.8 Å away from the defect's site. At a charge of +1, it has 1 F at 1.69 Å, where F had 1 As at 1.96 Å and 1 Zn at 2.03 Å (of which 1 Zn is now 2.39 Å away and 1 As is now 2.56 Å away), and lies 0.5 Å off the site, and one F atom has moved 0.8 Å towards the defect's site.", "Formation energy, not settled: 1.07 eV with the Fermi level in mid-gap (−0.79 eV at the valence-band top and −2.20 eV at the conduction-band bottom), under the conditions of growth that favour the defect most, with chemical potentials, counted from the elements at 0 K, of 0.00 eV for S and −2.89 eV for F, in equilibrium with elemental S, solid AsF₃ from the Materials Project and solid As₂S₃ from the Materials Project. Where the energy is below zero, the defect would form until it had moved the Fermi level. These energies put the crystal 96 meV per atom above its competing phases of other formulas, so it is taken as level with them, which narrows the chemical potentials' range or fixes them.", "At a charge of 0 the defect can capture an electron from the conduction-band bottom, which frees 4.09 eV. Its luminescence isn't settled, since its levels aren't, so these numbers are only for information. The atoms then move, by 10.4 amu^½ Å in mass-weighted distance, and give 1.86 eV to phonons, so the emission peaks at 2.23 eV. Of that relaxation, 0.67 eV is the correction for the cell's size, mostly for the ions' polarisation beyond it. The motion and its forces are only those within the cell. By the forces that set off that motion, the phonons' mean energy is 41 meV, and so the Huang–Rhys factor is 46. That makes the band 0.65 eV wide at half its height in the cold, and 0.80 eV at 300 K. The two states' parabolas cross 0.67 eV up, which is the classical barrier to capture without light. Any error in HSE06's gap passes into these energies. This capture is at the level (0/−1), 2.45 eV above the valence-band top and 4.09 eV below the conduction-band bottom. That isn't among the levels above, since the state at a charge of 0 misses being stable by 0.11 eV where it comes nearest. In that state, with one unpaired electron and 76% of the atoms' spin on one S, it has 1 Zn at 2.34 Å, 2 As at 2.42 to 2.75 Å and 2 F at 2.49 to 2.74 Å, where F had 1 As at 1.96 Å, 1 Zn at 2.03 Å and 2 F at 2.64 to 2.78 Å, and lies 0.5 Å off the site.", "At a charge of +3 and +2 at least one starting structure didn't settle, or rearranged the whole cell, and is left out.", "These further numbers aren't settled. States at a charge of +3 and +2 aren't counted, since the whole cell rearranged. If they are counted, then by r²SCAN's own states, at +3, +2, +1, 0 and −1, (+3/+1) lies 1.68 eV above the valence-band top, and the uncounted state at a charge of +2 misses being stable by 0.07 eV.", "The remaining notes are on the crystal's structure and ground state.", "The crystal's relaxation moved far from the starting structure."]}, "run_times": {"this_property": ["Our DFT code, r²SCAN single point (14 atoms, 50 k-points): 13 s on 4 vCPUs (Intel Xeon).", "Our DFT code, r²SCAN single point (14 atoms, 240 k-points): 5 s on 16 vCPUs (AMD EPYC).", "Our DFT code, HSE06 single point with band energies (14 atoms, 45 k-points, bands at 6 k-points): 44 s on 16 vCPUs (AMD EPYC).", "Our DFT code, r²SCAN single point with band energies (14 atoms, 96 k-points, bands at 4 k-points): 29 s on 4 vCPUs (Intel Xeon).", "Our DFT code, r²SCAN DFPT Γ-point phonons, permittivity and Born charges with their ground state (14 atoms, 50 k-points, further k-points of its own for the field's response): 20 s on 16 vCPUs (AMD EPYC).", "pydefect, finite-size charge corrections, 19 runs: 2 to 3 s each on 4 vCPUs (AMD EPYC), summing to 44 s.", "Its runs, timed or not, include those on the perfect crystal, and any on an element, but not those behind its hull of competing phases."]}}